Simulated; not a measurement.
{"series": "Al(C2H5)3Br* + TiBr3* → Al(C2H5)2Br* + Ti(C2H5)Br3*, on the clean faces of conductors", "what_changes": "the face", "about": "These values are gathered from the members' own records, and the series may have further members that aren't given here. A pair of members is compared in the methods that have both. The methods disagree on it if two put it in opposite orders, each by more than any stated margin, and it's otherwise too close to tell if one is within that margin. Signs are counted likewise. A percentage is null where the mean size is within the margin. Agreement between methods doesn't show that they're right.", "quantities": [{"quantity": "the barrier, as the rise from the reactants to the highest of them, the top and the products, in eV", "methods_and_checks": ["Plane-wave PAW DFT. rev-vdW-DF2 made the structures and vibrations, from starts that learned potentials proposed, and r²SCAN+rVV10, optB88-vdW and RPBE are single points on those structures. optB88-vdW is close kin to rev-vdW-DF2, so their agreement shows little, and RPBE has no dispersion, so it binds large fragments too weakly. A star marks what is adsorbed. Each fragment is alone in its cell on a clean face, where a film that grows is crowded and rough. Energies are electronic, with no zero-point energy unless they say so. Against 15 barriers of small molecules on Ru, Rh, Ir and NiAl, derived from measurements (three are those of functionals that match molecular beams, one of them RPBE), the mean absolute error was 0.41 eV (46% of the mean size) in rev-vdW-DF2, 0.50 (55%) in r²SCAN+rVV10, 0.35 (39%) in optB88-vdW and 0.16 (18%) in RPBE. On average rev-vdW-DF2 put the 7 from the gas 0.56 eV (77%) too low, the 5 splittings on the surface 0.29 eV (31%) too low and the 3 recombinations 0.28 eV (22%) too high. In rev-vdW-DF2, 29 differences between them of over 0.2 eV (0.87 on average) were 58% off, and 86% had the right sign. So rev-vdW-DF2 missed our pass mark (0.2 eV and 25%, with differences under 50% off and 85% right in sign). RPBE met it. Trends between faces are barely tested. No measured case had a halogen, a precursor or a large ligand, or was on Mo or a silicide. In all 26 whole reactions that were checked against tabulated enthalpies (of metal halides, carbonyls and RuO₄), all four methods put the way from the gaseous precursor to the film too far uphill, by a mean 1.6 to 1.9 eV a molecule (47% to 57% of the mean size). Their spread doesn't show this error, and how it's shared among the steps is unknown."], "members": [{"member": "Al₃Ti(110)", "note": "TiBr3* has a moment in r²SCAN+rVV10 that differs from rev-vdW-DF2's by over 2 μB, so that energy may include the slab's own magnetism. TiBr3* had the program's warning on its electronic state: unconfirmed state. ", "rev-vdW-DF2": 0.38, "r²SCAN+rVV10": 0.53, "optB88-vdW": 0.38, "RPBE": 0.73}, {"member": "γ-TiAl(110)", "note": "TiBr3* has a moment, but r²SCAN+rVV10 would make the whole slab a magnet. So that method ran without spin, and its energy includes rev-vdW-DF2's change with spin, of -0.00 eV. TiBr3* has a moment in RPBE that differs from rev-vdW-DF2's by over 2 μB, so that energy may include the slab's own magnetism.", "rev-vdW-DF2": 0.28, "r²SCAN+rVV10": 0.26, "optB88-vdW": 0.29, "RPBE": 0.67}], "agreement": {"margin": 0.05, "all methods but RPBE": {"on_each_member's_sign": {"agree": 2, "disagree": 0}, "on_each_pair's_order": {"agree": 1, "disagree": 0}}, "all methods": {"on_each_member's_sign": {"agree": 2, "disagree": 0}, "on_each_pair's_order": {"agree": 1, "disagree": 0}}, "r²SCAN+rVV10 against rev-vdW-DF2": {"on_each_member's_sign": {"agree": 2, "disagree": 0}, "on_each_pair's_order": {"agree": 1, "disagree": 0}, "mean_difference": 0.065, "mean_absolute_difference_as_percent_of_the_mean_size": 25.8, "mean_absolute_difference_in_changes_between_members_as_percent_of_their_mean_size": 170.0}, "optB88-vdW against rev-vdW-DF2": {"on_each_member's_sign": {"agree": 2, "disagree": 0}, "on_each_pair's_order": {"agree": 1, "disagree": 0}, "mean_difference": 0.005, "mean_absolute_difference_as_percent_of_the_mean_size": 1.5, "mean_absolute_difference_in_changes_between_members_as_percent_of_their_mean_size": 10.0}, "RPBE against rev-vdW-DF2": {"on_each_member's_sign": {"agree": 2, "disagree": 0}, "on_each_pair's_order": {"agree": 1, "disagree": 0}, "mean_difference": 0.37, "mean_absolute_difference_as_percent_of_the_mean_size": 112.1, "mean_absolute_difference_in_changes_between_members_as_percent_of_their_mean_size": 40.0}}}]}